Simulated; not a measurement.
{"formula": "Ba2Au5Zn5", "space_group": "Pmmm", "property": "optical response and colour of a metal", "method": {"name": "r²SCAN", "program": "dft", "known_error": "In our tests on 21 metals, its reflectance near 633 nm missed the measured one by 4 percentage points in the median, but by 19 to 28 in copper, TiN and AuAl₂, and in an earlier test by 38 in VN."}, "notes": ["The spectrum is that of independent particles, without local fields or spin–orbit coupling. The free electrons' damping isn't calculated, but taken as 0.1 eV. The transitions between bands are smeared by 0.1 eV, and their lifetimes, which would smooth peaks and dips, are left out.", "A reflectance is a flat surface's at normal incidence, and the colour is that of its mirror reflection in daylight. They and ε are means over polarisations. The film is free-standing and has that mean ε, and the sunlight is AM1.5G. The sphere is far smaller than the wavelength, and a value for a range is a mean over photon energy.", "r²SCAN puts the filled d bands of Au too high, so any transitions from them begin too low, in a true metal by some tenths of an eV.", "The lowest plasmon is taken as the first energy at which ε₁ rises through zero with an ε₂ under 2, or under 5 if that zero is sharp. The strongest peak of energy loss can lie far higher."], "caution": "The crystal's structure or ground state is in some doubt; see the notes after the results.", "values": {"unscreened_plasma_energy_of_free_electrons_eV": 5.13, "least_unscreened_plasma_energy_over_polarisations_eV": 3.83, "polarisation_of_plasmon_and_onset": "along a", "lowest_plasmon_eV": 7.48, "interband_onset_eV": null, "reflectance_percent": {"450 nm": 62, "550 nm": 71, "633 nm": 74, "650 nm": 74}, "permittivity_at_633_nm": {"ε1": -15, "ε2": 12}, "interband_ε2": {"0.5 eV": 100, "0.75 eV": 53, "1 eV": 38, "1.25 eV": 22, "1.5 eV": 17, "2 eV": 11, "3 eV": 5.2, "5 eV": 5.5}, "plasmonic_quality_−ε1/ε2_at_633_nm": 1.2, "colour_CIELAB": {"L*": 88, "a*": -1, "b*": 7, "C*": 7}, "sunlight_absorbed_by_an_opaque_piece_percent": 26, "daylight_through_a_10_nm_film_percent": 36, "width_of_hyperbolic_range_eV": 0.0, "absorption_of_a_small_sphere_in_water_um2_per_um3": {"400 to 700 nm": 25, "700 to 1350 nm": 3.6}, "mean_interband_ε2_from_800_to_2500_nm": 41}, "structure": {"cell": {"a": 4.287, "b": 5.7, "c": 10.354}, "sites": [["Ba", "1a", 0, 0, 0], ["Ba", "1g", 0, 0.5, 0.5], ["Au", "1d", 0.5, 0, 0.5], ["Au", "2q", 0, 0, 0.3176], ["Au", "2r", 0, 0.5, 0.1684], ["Zn", "1f", 0.5, 0.5, 0], ["Zn", "4v", 0.5, 0.251, 0.2487]], "relaxed_in": "r²SCAN", "starting_structure": "a calculated one from the Alexandria database"}, "ground_state": {"method": "r²SCAN", "program": "dft", "energy_above_hull_meV_per_atom": 96, "magnetic_order": "none"}, "notes_on_the_results": {"notes": ["The free electrons' plasma energy is 5.13 eV (6.8 along a, 4.2 along b and 3.8 along c). The plasmon is given for light polarised along a, where the crystal conducts best. With the transitions between bands, the lowest plasmon lies at 7.48 eV, where that polarisation's ε₁ rises through zero and ε₂, with the free electrons' part, is 1.9. By axis, the lowest plasmons are: 7.48 eV along a, none under 8 eV (a zero at 3.65 eV is too damped) along b and none under 8 eV (a zero at 6.83 eV is too damped) along c.", "Up to 8 eV, the mean ε₂ of the transitions between bands has a local peak of 5.6 at 4.8 eV. For light polarised along a, the ε₂ of the transitions between bands is already over 1 at 0.3 eV, the lowest energy that is looked at, so no onset is given. A clear window, in which it stays under 1 just above the plasmon, is looked for only where the plasmon lies under 5 eV.", "At 633 nm, by axis, ε is −22 + 7.4i along a, −11 + 13i along b and −11 + 15i along c. Depending on the polarisation, it reflects 88% along a, 68% along b and 67% along c, a contrast of 21 points.", "Between 0.5 and 5 eV, a small sphere of it in water absorbs with its most prominent peak at 3.62 eV, where its cross-section for each volume is 81 μm² per μm³ and ε is −3.1 + 3.0i for the polarisation that absorbs most. The sphere's plasmon needs ε₁ near −3.5 and a small ε₂.", "From 3.66 eV to 4.95 eV, ε₁ is negative for one polarisation and positive for another, and that is the widest of several such stretches. But to count as hyperbolic it has to be larger in size than ε₂ in both, and no such range is 0.05 eV wide. Within that stretch it comes nearest at 4.16 eV, where ε is −1.2 + 3.4i along a, 1.4 + 5.4i along b and −0.48 + 5.9i along c.", "The remaining notes are on the crystal's structure and ground state.", "The crystal lies 96 meV per atom above another structure of this formula, one built by analogy with a form of Ba₂Ag₅Al₅, in space group Amm2."]}, "run_times": {"this_property": ["r²SCAN single point with independent-particle optics (12 atoms, 240 k-points, 120-point k-mesh for the optics, 172 bands, k·p interpolation between the k-points): 3.8 min on 4 vCPUs (Intel Xeon)."]}}